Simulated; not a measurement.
{"formula": "AgAlTeSe", "space_group": "Cc", "property": "refractive index and optical absorption", "method": {"name": "r²SCAN+rVV10 by independent particles, moved to HSE06's gap, without excitons, local fields, phonons or spin–orbit coupling", "program": "dft", "known_error": "In our tests on 54 crystals with direct gaps over 1.2 eV, it missed the refractive index measured below the gap by 3% on average, while Abbe numbers were about a quarter too high, and absorption near the edge was often only half the measured."}, "notes": ["If p, d or f levels of Te form a band edge, spin–orbit coupling mixes them, which can shrink the spread between polarisations.", "The onsets share the error of HSE06's gap. In our tests on 80 compounds of Cu or Ag, HSE06 missed the measured gap by 0.35 eV on average, and was usually too narrow.", "The remaining notes are on the crystal's structure and ground state.", "r²SCAN+rVV10 puts Cu's and Ag's filled d levels too high, so such a compound's gap is typically 0.6 to 1.1 eV too narrow, and can close."], "caution": "Some of these results are doubtful; see the notes after them.", "structure": {"cell": {"a": 8.705, "b": 8.71, "c": 7.09, "beta": 126.13}, "sites": [["Ag", "4a", 0, 0.1357, 0], ["Al", "4a", 0.023, 0.3859, 0.4986], ["Te", "4a", 0.1528, 0.1362, 0.7495], ["Se", "4a", 0.1247, 0.3927, 0.2487]], "relaxed_in": "r²SCAN+rVV10", "starting_structure": "a calculated one from the Open Quantum Materials Database"}, "values": {"refractive_index_at_long_wavelengths": 2.6, "electronic_permittivity": 6.75, "refractive_index_at_589_nm": 2.85, "refractive_index_at_589_nm_by_polarisation": {"at 9° from c": 2.82, "along b": 2.85, "nearly perpendicular to the bc plane": 2.89}, "birefringence_at_long_wavelengths": 0.062, "birefringence_at_589_nm": 0.073, "abbe_number": null, "onset_of_direct_absorption_at_1_per_μm_eV": 2.38, "onset_above_band_gap_eV": 0.23, "onset_of_direct_absorption_at_10_per_μm_eV": 3.28, "direct_absorption_at_589_nm_per_μm": 0, "efficiency_of_an_ideal_solar_cell_0.5_μm_thick_by_direct_absorption_percent": 15.1}, "ground_state": {"method": "r²SCAN+rVV10", "program": "dft", "energy_above_hull_meV_per_atom": 25, "magnetic_order": "none"}, "notes_on_the_results": {"notes": ["Every transition is moved up by 0.47 eV, which makes the least direct gap 2.14 eV, as in HSE06. That is also its band gap.", "The transition across r²SCAN+rVV10's least direct gap, at Γ, is allowed: its Kane energy 2|p|²/m is 3.03 eV, as a mean over polarisations.", "Some polarisation reaches 1 per μm at 2.18 eV, and at 2.49 eV all of them do, a spread of 0.31 eV. The first polarisation lies at 50° from c and the last at 11° from a, 87° apart.", "Up to 9 eV, the mean ε₂, smoothed, has a peak of 10 at 4.8 eV.", "The mean index rises by 0.2414 from 656 to 486 nm, for an Abbe number of 7.7, which doesn't count, since the crystal absorbs at or near those wavelengths.", "Sunlight (AM1.5G) offers 11.6 mA/cm² above the band gap of 2.14 eV, of which a film 500 nm thick on a mirror, with no reflection at its front, absorbs 8.9. With only the radiative loss of a perfect absorber with that gap, a film's efficiency would be 15.1%.", "Spin–orbit coupling, which is left out, narrows the least direct gap by 0.10 eV, and may move the onsets by as much. The absorption at 589 nm could then be much stronger."]}, "run_times": {"this_property": ["HSE06 single point with band energies (8 atoms, 48 k-points, bands at 5 k-points): 28 s on 16 vCPUs (AMD EPYC).", "r²SCAN+rVV10 single point with independent-particle optics, 2 runs (8 atoms, 75 k-points): 27 s (1 k-point for the optics, 15 empty bands) and 6.9 min (40 empty bands) on 4 vCPUs (AMD EPYC).", "Together these used 37 vCPU-minutes."]}}